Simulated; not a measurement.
{"formula": "VCoPdPt", "space_group": "I-4m2", "property": "magnetocrystalline anisotropy and orbital moments", "method": {"name": "r²SCAN with spin–orbit coupling, in the projected form, by second variation, summed by tetrahedra", "program": "dft", "known_error": "On 20 ferromagnetic metals in our tests, given their measured structures and orders, it had the measured easy direction for 16 and the anisotropy constant within a factor of two for 10, but another order can reverse its sign. r²SCAN has no unique form for spins that can tilt. On 60 random magnets with small cells, in the DFT code but with smearing, older PAW data and coarser k-meshes, the spin–orbit part in its multicollinear form, which we trust less, differed from the projected form's by a median of 21%, and had the other sign for 6. In the projected form, second variation came within 10% of self-consistent runs for 56 of the 58 of those that had both."}, "notes": ["In the calculated order, spins are opposed in all of the Co–V pairs at 2.69 Å and in none of the Co–Co pairs at 3.80 Å. The real crystal's pattern can be another.", "With so heavy an element, second variation can be a third off a self-consistent result.", "The anisotropy is for 0 K, and includes the dipolar energy. We haven't tested the orbital moments against measurements.", "The remaining notes are on the crystal's structure and ground state.", "r²SCAN puts the magnetic metals Cr, Fe and Co too low in energy beside many of their compounds, so one that has been made can seem unstable, most of all where that element is among its competing phases.", "r²SCAN can give a metal moments that are too large, or that the real one lacks, and can choose the wrong order."], "values": {"anisotropy_constant_MJ_per_m3": -1.6, "anisotropy_energy_meV_per_magnetic_atom": -0.27, "easy_plane_at_right_angles_to": "c", "direction_is_clear_of_the_k_point_error": true, "spin_magnetisation_T": 0.05, "orbital_moments_μB": {"spins along c": {"V": 0.013, "Co": 0.059, "Pd": 0.014, "Pt": 0.033}, "spins along a": {"V": 0.007, "Co": 0.068, "Pd": 0.008, "Pt": 0.04}}}, "structure": {"cell": {"a": 3.802, "c": 7.595}, "sites": [["V", "2a", 0, 0, 0], ["Co", "2c", 0, 0.5, 0.25], ["Pd", "2b", 0, 0, 0.5], ["Pt", "2d", 0, 0.5, 0.75]], "relaxed_in": "r²SCAN", "starting_structure": "a calculated one from the Alexandria database"}, "ground_state": {"method": "r²SCAN", "program": "dft", "energy_above_hull_meV_per_atom": 83, "magnetic_order": "ferrimagnetic"}, "notes_on_the_results": {"notes": ["Spin–orbit coupling is added to the collinear state by second variation. In r²SCAN the spin moments within atomic spheres are V −1.52, Co 1.89, Pd 0.11, Pt 0.08 μB. The magnetic atoms are taken to be those of V and Co.", "The spins lie in the plane at right angles to c. Along c they cost 0.274 meV per magnetic atom more, so K = −1.60 MJ/m³, to within about 0.20 from the k-points and how they are summed.", "In meV per magnetic atom, the energy along a less that along c is made of −0.264 from spin–orbit coupling in second variation with smearing, +0.006 from removing the smearing and −0.015 from the dipolar fields between the atoms (without a sample's shape). Half the change in each element's spin–orbit energy is V −0.001, Co −0.024, Pd +0.125, Pt −0.326. That splits what two elements cause together equally between them, and would add up to the first part if second order were exact.", "Orbital moments are means over a site's atoms, projected on orthogonalised (Löwdin) atomic orbitals, in second variation, and positive where parallel to the atom's spin.", "The anisotropy field 2|K|/M would be 75.8 T, but no field, magnetic hardness or energy product is given as a value where μ₀M is under 0.2 T.", "The dipolar part is summed over the spin density of the run without spin–orbit coupling. It leaves out each atom's field on itself, taking an atom to be all the points that lie nearest to it.", "In its projected form, r²SCAN sees the spin density only along the direction that is being tested, so a tilt of the spins away from that direction has no exchange field.", "The finest k-mesh has 23,328 points. The directions' energies are summed on it by tetrahedra, which have no smearing but converge more slowly with the k-mesh. The density, the spin and orbital moments and the elements' shares have a Gaussian smearing of 0.1 eV. The PAW data and the cutoff, of 627 eV, are the defaults of the DFT code."]}, "run_times": {"this_property": ["r²SCAN single point (4 atoms, 864 k-points, spin-polarised): 23 s on 4 vCPUs (Intel Xeon).", "NumPy and SciPy, dipolar sum over the spin density: 2 s on 4 vCPUs (Intel Xeon).", "r²SCAN single point with force-theorem magnetic anisotropy, continued from the converged state, 2 runs (4 atoms, 864 k-points, spin-polarised): 2.8 min (6,912-point k-mesh for the non-self-consistent bands) and 6.2 min (23,328-point k-mesh for the non-self-consistent bands) on 4 vCPUs (Intel Xeon).", "Together these used 38 vCPU-minutes."]}}